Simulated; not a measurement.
{"formula": "C22H22O4", "space_group": "P-1", "property": "effective masses", "method": {"name": "r²SCAN+rVV10 without spin–orbit coupling or phonons, as the bare bands' conductivity masses, averaged over each edge's carriers at 300 K", "program": "The DFT code and BoltzTraP2 26.3.1", "known_error": "We have no test on crystals of molecules or on bands as narrow as its electrons', whose masses depend strongly on the functional, and whose real carriers often hop as small polarons."}, "notes": ["A carrier's mass is the harmonic mean over directions.", "The distance to the next band is the least at one k-point, among the states within 0.1 eV of the edge.", "A density-of-states mass gives the effective density of states at 300 K, and can lie under the conductivity mass where a band isn't parabolic.", "Coordinates of k are in the reciprocal axes of the conventional cell.", "The remaining notes are on the crystal's structure and ground state.", "In a crystal of molecules, the gap in r²SCAN+rVV10 was typically 35 to 45% narrower than by G₀W₀ in our tests."], "values": {"electron_mass_mₑ": 7.0, "electron_masses_by_direction_mₑ": {"at 20° from b": 4.5, "at 30° from [111]": 8.7, "at 17° from [10−1]": 11}, "electron_density_of_states_mass_mₑ": 4.9, "effective_density_of_conduction_states_at_300_K_per_cm3": 2.7e+20, "conduction_bottom_at": "zone-boundary point k = (0, 0.5, −0.5)", "distance_to_the_next_conduction_band_eV": 1.74, "hole_mass_mₑ": 2.8, "hole_masses_by_direction_mₑ": {"at 33° from a": 2.1, "at 3° from [10−1]": 2.4, "at 13° from the normal to the ac plane": 6.1}, "hole_density_of_states_mass_mₑ": 2.7, "effective_density_of_valence_states_at_300_K_per_cm3": 1.1e+20, "valence_top_at": "zone-boundary point k = (0.5, 0, −0.5)", "distance_to_the_next_valence_band_eV": 0.06}, "structure": {"cell": {"a": 5.301, "b": 7.18, "c": 11.591, "alpha": 102.64, "beta": 93.18, "gamma": 101.87}, "sites": [["C", "2i", 0.0556, 0.3005, 0.0559], ["C", "2i", 0.0757, 0.4596, 0.2638], ["C", "2i", 0.0854, 0.1332, 0.7388], ["C", "2i", 0.1159, 0.02, 0.4709], ["C", "2i", 0.1306, 0.9714, 0.3527], ["C", "2i", 0.1874, 0.4354, 0.1575], ["C", "2i", 0.1714, 0.6478, 0.728], ["C", "2i", 0.181, 0.2818, 0.9426], ["C", "2i", 0.1896, 0.8091, 0.9365], ["C", "2i", 0.3016, 0.7828, 0.8301], ["C", "2i", 0.293, 0.6185, 0.6136], ["H", "2i", 0.1809, 0.568, 0.341], ["H", "2i", 0.2098, 0.4738, 0.5563], ["H", "2i", 0.2488, 0.4259, 0.9241], ["H", "2i", 0.2928, 0.0954, 0.5281], ["H", "2i", 0.3176, 1.0041, 0.3193], ["H", "2i", 0.2935, 0.9138, 0.015], ["H", "2i", 0.3486, 0.2154, 0.9466], ["H", "2i", 0.3762, 0.5266, 0.1546], ["H", "2i", 0.2623, 0.7275, 0.5643], ["H", "2i", 0.5018, 0.6336, 0.6298], ["H", "2i", 0.4951, 0.8669, 0.8265], ["O", "2i", 0.0042, 0.8361, 0.1539], ["O", "2i", 0.3116, 0.1891, 0.7243]], "relaxed_in": "r²SCAN+rVV10", "starting_structure": "a measured one from the Crystallography Open Database"}, "ground_state": {"method": "r²SCAN+rVV10", "program": "dft", "energy_above_hull_meV_per_atom": 182, "magnetic_order": "none"}, "notes_on_the_results": {"notes": ["The remaining notes are on the crystal's structure and ground state.", "Its volume ends 9% smaller than in the measured structure from which it began. The calculation leaves out thermal and zero-point expansion."]}, "run_times": {"this_property": ["r²SCAN+rVV10 single point with band energies, 5 runs (48 atoms, 24 k-points): from 7 s (bands at 7 k-points) to 25 s (bands at 320 k-points) on 16 vCPUs (AMD EPYC), summing to 83 s.", "BoltzTraP2, band interpolation and Boltzmann transport (48 atoms, 4 bands, 347 irreducible k-points): 5 s on 4 vCPUs (AMD EPYC).", "Together these used 22 vCPU-minutes."]}}